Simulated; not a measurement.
{"formula": "SnNb(PO4)3", "space_group": "R3c", "property": "orbital make-up of the electronic states", "method": {"name": "r²SCAN, with Löwdin's projections of the states", "program": "our DFT code", "known_error": "In our tests on 61 crystals, our DFT code and VASP agreed within 0.05 eV on a centre and 1 point on a share nine times in ten, but another choice of orbitals often changes a share by 10 to 60% of itself, and typically moves a centre by 0.1 eV, or by 0.3 for an early metal's d and 0.7 for a metal's p."}, "notes": ["Our DFT code projects the states on free atoms' orbitals, made orthogonal by Löwdin's method, and our own script averages over energy, so counts and shares are approximate.", "A shell's centre is the mean energy of the middle 80% of its filled states, over all its element's atoms, and its marks are the means around their 10% and 90% points. Its count includes its share of the bonds, so a formally empty shell has one too.", "What a shell has below the lowest energy that is counted, as in the 2s bands of N, O and F, is left out, so its count can be short.", "Energies are from the valence-band top, and states are counted down to −12 eV, or −17 for Sn 5s. A shell may have gaps between its marks, so its centre is a mean and needn't be a level. Weight in a distant band can pull a mark far out, and the centre too.", "The shares of the highest filled and the lowest empty state are means over any states that are degenerate with them. Those within 0.3 eV can differ, since a flatter band nearby can outweigh that state.", "The rest of the states lies in shells that aren't named, such as most elements' outer s, or in no orbital, as between the atoms. Most metals' empty p shells aren't projected on, so their neighbours' counts and shares take in part of that weight.", "These states are calculated without spin–orbit coupling, which would split Sn 5p.", "The remaining notes are on the crystal's structure and ground state.", "In a wide-gap oxide of Ti, V, Nb, Ta, Mo or W, the gap in r²SCAN is typically 0 to 15% below the measured edge of absorption, by our tests."], "values": {"filled_shells": {"Sn 5s": {"electrons_per_atom": 0.5, "centre_eV": -8.71, "lower_mark_eV": -9.8, "upper_mark_eV": -5.2}, "Sn 5p": {"electrons_per_atom": 0.9, "centre_eV": -5.85, "lower_mark_eV": -8.4, "upper_mark_eV": -2.3}, "Nb 4d": {"electrons_per_atom": 2.5, "centre_eV": -4.51, "lower_mark_eV": -8.2, "upper_mark_eV": -1.6}, "P 3p": {"electrons_per_atom": 1.0, "centre_eV": -5.14, "lower_mark_eV": -7.0, "upper_mark_eV": -2.3}, "O 2p": {"electrons_per_atom": 5.0, "centre_eV": -2.82, "lower_mark_eV": -6.9, "upper_mark_eV": -0.5}}, "shares_within_0.3_eV_of_the_valence_band_top_percent": {"O 2p": 98, "the rest": 1}, "shares_within_0.3_eV_of_the_conduction_band_bottom_percent": {"Nb 4d": 68, "O 2p": 22, "P 3p": 4, "the rest": 6}, "shares_of_the_highest_filled_state_percent": {"O 2p": 99, "the rest": 1}, "shares_of_the_lowest_empty_state_percent": {"Nb 4d": 68, "O 2p": 19, "P 3p": 6, "the rest": 7}}, "structure": {"cell": {"a": 8.679, "c": 22.461}, "sites": [["Sn", "6a", 0, 0, -0.0006], ["Nb", "6a", 0, 0, 0.2125], ["P", "18b", 0.0028, 0.2862, 0.1044], ["O", "18b", 0.0368, 0.2013, 0.7609], ["O", "18b", 0.0392, 0.209, 0.0493], ["O", "18b", 0.1575, 0.4716, 0.1132], ["O", "18b", 0.1666, 0.4689, 0.8259]], "relaxed_in": "r²SCAN", "starting_structure": "a calculated one from the Materials Project"}, "ground_state": {"method": "r²SCAN", "program": "our DFT code", "energy_above_hull_meV_per_atom": 0, "magnetic_order": "none"}, "run_times": {"this_property": ["Our DFT code, r²SCAN single point with density of states (34 atoms, 4×4×4 k-mesh, 8×8×8 k-mesh for the density of states): 75 s on 16 vCPUs (AMD EPYC)."]}}